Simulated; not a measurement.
{"formula": "BaPdS2", "space_group": "Cmcm", "property": "point defect", "of": {"defect": "Co on Pd's site"}, "method": {"name": "r²SCAN+rVV10 supercell at one k-point, searched from several starting structures in PBEsol, corrected for its size, and set against HSE06's band edges", "program": "VASP 6.6.1, with our DFT code for the band edges and the permittivity, and pydefect 0.10.1 for the correction", "known_error": "Twenty-nine levels of Ti to Cu, nearly all in tetrahedral semiconductors, were 0.2 eV from measured ones on average, but both in gaps of over 3.5 eV were 0.8 too high; formation energies were 0.5 eV off for Schottky and Frenkel pairs, nearly all in halides, and a like calculation of neutral oxygen vacancies was 0.8 eV off."}, "caution": "Some of these results are doubtful; see the notes after them.", "structure": {"cell": {"a": 6.782, "b": 10.663, "c": 5.6}, "sites": [["Ba", "4c", 0, 0.3496, 0.25], ["Pd", "4a", 0, 0, 0], ["S", "8g", 0.2374, 0.0965, 0.25]], "relaxed_in": "r²SCAN+rVV10", "starting_structure": "a calculated one from the Materials Project"}, "values": {"host_band_gap_eV": 1.19, "stable_charges": [1, 0], "further_charges_may_be_stable": true, "transition_levels": [{"charges": "+1/0", "above_valence_band_eV": 0.62, "below_conduction_band_eV": 0.58}], "formation_energy_with_fermi_level_at_valence_band_top_eV": {"+1": -0.39, "0": 0.22, "-1": 2.17}, "formation_energy_with_fermi_level_in_mid_gap_eV": 0.2, "growth_for_these_energies": {"favours_the_defect": "most", "chemical_potentials_from_elements_at_0_K_eV": {"Co": -0.17, "Pd": -0.09}, "in_equilibrium_with": ["the phases into which the crystal would decompose, in its place", "solid PdS from the Materials Project", "solid Co₃S₄ from the Materials Project", "solid Pd₁₆S₇ from the Materials Project"]}, "unpaired_electrons": {"+1": 2, "0": null}}, "ground_state": {"method": "r²SCAN+rVV10", "program": "our DFT code", "energy_above_hull_meV_per_atom": 15, "magnetic_order": "none"}, "notes_on_the_results": {"notes": ["Charges from +3 to −1 were calculated, in a supercell of 48 atoms whose images lie 10.7 Å apart. There, at one mean-value k-point, away from Γ, VASP relaxed 23 defect structures with PBEsol, and then, with r²SCAN+rVV10, the best at each charge that the defect held. A relaxation stops, often at its first step in the second functional, once it is predicted to gain under 4 meV more in the first or 8 meV in the second, and that gain is counted. One that runs out of steps may have up to 50 meV left. The size correction (after Kumagai and Oba) uses a static permittivity of 10 to 27 by axis, from our DFT code's perturbation theory with r²SCAN. That functional gives this crystal a direct gap of only 0.32 eV, so the permittivity is a rough one, from a coarse k-mesh that avoids the points of high symmetry.", "Aligned by the mean electrostatic potential, HSE06's valence-band top lies 0.67 eV below r²SCAN+rVV10's, and its conduction-band bottom 0.24 eV above r²SCAN+rVV10's, whose gap is 0.28 eV with the supercell's settings. Unless it is said below, a deep level stays put while those edges move, so its depth changes by that edge's shift.", "At a charge of +1, with two unpaired electrons and 90% of the atoms' spin on one Co, it has 4 S at 2.25 Å and 2 Pd at 2.72 Å, where Pd had 4 S at 2.37 Å and 2 Pd at 2.80 Å. At a charge of 0, with three unpaired electrons and 83% of the atoms' spin on one Co, it has 4 S at 2.36 Å and 2 Pd at 2.70 Å, where Pd had 4 S at 2.37 Å and 2 Pd at 2.80 Å.", "These energies put the crystal 15 meV per atom above its competing phases of other formulas, which is within the functional's error, so it is taken as level with them, which narrows the chemical potentials' range or fixes them.", "At a charge of 0 the defect can capture a hole from the valence-band top, which frees 0.62 eV. Its luminescence isn't settled, since with the atoms held the charge of +1 didn't stay on the defect, so these numbers are only for information. The atoms then move, by 2.5 amu^½ Å in mass-weighted distance, and give 0.26 eV to phonons, so the emission peaks at 0.35 eV. Of that relaxation, 0.06 eV is the correction for the cell's size, mostly for the ions' polarisation beyond it. The motion and its forces are only those within the cell. By the forces that set off that motion, the phonons' mean energy is 14 meV, and so the Huang–Rhys factor is 19. That makes the band 0.14 eV wide at half its height in the cold, and 0.28 eV at 300 K. The two states' parabolas cross 0.12 eV up, which is the classical barrier to capture without light. Any error in HSE06's gap passes into these energies.", "Where Co has a partly filled d or f shell, its levels are less sure, since r²SCAN misplaces such a shell. The spin isn't settled, since with one unpaired electron the charge of 0 lies only about 0.07 eV higher than with three. At a charge of −1 a state with two unpaired electrons lay lowest in PBEsol, but had some of its charge in a band. So the one that was kept, with no unpaired electrons, may be an excited state, and that charge more stable than it seems.", "With the Fermi level less than 0.39 eV above the valence-band top its energy is below zero, so it would form until it had pushed the Fermi level back.", "The level (+1/0) lies inside r²SCAN's own valence band, and would leave the gap if it moved with that edge to HSE06's. Only the nearest neighbours are listed, so longer bonds may be left out.", "The remaining notes are on the crystal's structure and ground state.", "In r²SCAN+rVV10, a gap as narrow as this crystal's is often half the real one, or less."]}, "run_times": {"this_property": ["Our DFT code, r²SCAN single point, 2 runs (8 atoms): 9 s (48 k-points) and 11 s (192 k-points) on 4 vCPUs (AMD EPYC).", "Our DFT code, r²SCAN single point with band energies, 3 runs (8 atoms): from 6 s (105 k-points, bands at 4 k-points) to 20 s (120 k-points, bands at 108 k-points) on 4 vCPUs (AMD EPYC), summing to 37 s.", "Our DFT code, HSE06 single point with band energies (8 atoms, 105 k-points, bands at 1 k-point): 78 s on 16 vCPUs (AMD EPYC).", "Our DFT code, r²SCAN DFPT permittivity and Born charges with their ground state (8 atoms, 48 k-points): 3.3 min on 4 vCPUs (AMD EPYC).", "Our DFT code, r²SCAN DFPT Γ-point phonons with their ground state (8 atoms, 48 k-points): 5.0 min on 16 vCPUs (AMD EPYC).", "pydefect, finite-size charge corrections, 24 runs: 2 to 3 s each on 4 vCPUs, summing to 56 s.", "Its runs, timed or not, include those on the perfect crystal, and any on an element, but not those behind its hull of competing phases."]}}